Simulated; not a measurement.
{"formula": "CaAl12Si4O27", "space_group": "P-3", "property": "surface energy and band edges", "of": {"face": "(0 0 0 1)", "terminations": ["4 O (out of 7 O), with Si at 0.41 Å beneath it as cut", "3 O (out of 7 O), with Si at 0.39 Å beneath it as cut"]}, "method": {"name": "r²SCAN on a slab", "program": "dft"}, "notes": ["The cut shares one plane's atoms unevenly between the two sides, and a face that ends in a whole plane can have very different values.", "The cut breaks 19.9 Al–O (1.90 to 2.12 Å) bonds per nm², for the two new faces together.", "The slab's two sides differ, so its energy and stress are their means, and any pair of numbers is in the order of the terminations.", "The slab is bare and stoichiometric. A learned potential (PET-OMat) chose its cut.", "The remaining notes are on the crystal's structure and ground state.", "The measured crystal that matches it was made under high pressure, and may be only metastable at normal pressure.", "The gap in r²SCAN is typically 20 to 30% too narrow, by our tests."], "caution": "Some of these results are doubtful; see the notes after them.", "structure": {"cell": {"a": 7.232, "c": 8.61}, "sites": [["Ca", "1a", 0, 0, 0], ["Al", "6g", 0.0501, 0.2568, 0.3535], ["Al", "6g", 0.0859, 0.4532, 0.8652], ["Si", "2d", "1/3", "2/3", 0.1413], ["Si", "2d", "1/3", "2/3", 0.5535], ["O", "1b", 0, 0, 0.5], ["O", "2d", "1/3", "2/3", 0.7507], ["O", "6g", 0.045, 0.2252, 0.7587], ["O", "6g", 0.1039, 0.4918, 0.2383], ["O", "6g", 0.1551, 0.6984, 0.0008], ["O", "6g", 0.1648, 0.744, 0.5079]], "relaxed_in": "r²SCAN", "starting_structure": "a measured one from the Crystallography Open Database", "slab": {"atoms": 132, "thickness_A": 25.8, "surface_cell": {"a": 7.23, "b": 7.23, "gamma": 120.0}}}, "values": {"mean_surface_energy_J_per_m2": null, "ionisation_energy_eV": null, "electron_affinity_eV": null}, "ground_state": {"method": "r²SCAN", "program": "dft", "energy_above_hull_meV_per_atom": 27, "magnetic_order": "none"}, "notes_on_the_results": {"notes": ["As cut, the slab has an electric field inside, from a polar cut or from charge that passes between its sides, and it wasn't relaxed. Another termination of this face needn't have one. Such a field tilts a slab's levels, and makes its energy depend on its thickness. So its figures are unreliable, and none is given as a value."], "on_the_method": {"known_error": "None applies, since it gives no value."}}, "run_times": {"this_property": ["The learned potential PET-OMat, first guess at the structure, which DFT may not use (44 atoms): 14 s on 4 vCPUs (Intel Xeon).", "The learned potential PET-OMat, screening and relaxations of candidate slabs, 6 runs: from 14 s (at most 128 atoms) to 19 min (at most 200 atoms, 10 faces) on 16 vCPUs (AMD EPYC), summing to 33 min.", "r²SCAN relaxation in a fixed cell, 4 runs (cell with vacuum, 6 steps): from 33 s (88 atoms, 6 k-points) to 2.4 min (264 atoms, 4 k-points) on 16 vCPUs, summing to 5.4 min.", "r²SCAN single point, 16 runs: from 22 s (88 atoms, 4 k-points, cell with vacuum) to 7.5 min (176 atoms, 40 k-points, cell with vacuum) on 16 vCPUs (AMD EPYC), summing to 26 min.", "r²SCAN single point, 4 runs (44 atoms): from 12 s (3×3×3 k-mesh) to 28 s (36 k-points) on 4 vCPUs (AMD EPYC), summing to 84 s.", "r²SCAN single point with band energies, 2 runs (cell with vacuum): 73 s (132 atoms, 9 k-points, bands at 20 k-points) and 4.0 min (264 atoms, 4 k-points, bands at 14 k-points) on 16 vCPUs (AMD EPYC).", "r²SCAN single point with band energies (44 atoms, 18 k-points, bands at 1 k-point): 12 s on 4 vCPUs (AMD EPYC).", "HSE06 single point with band energies (44 atoms, 18 k-points, bands at 3 k-points): 24 s on 16 vCPUs (AMD EPYC).", "HSE06 single point, 2 runs (cell with vacuum): 72 s (88 atoms, 4 k-points) and 2.8 min (176 atoms, 2 k-points) on 16 vCPUs (AMD EPYC).", "Together these used 20 vCPU-hours.", "These runs were for 6 cuts of its faces together."]}}